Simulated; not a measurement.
{"formula": "GdCoSi", "space_group": "P4/nmm", "property": "Raman spectrum", "method": {"name": "harmonic modes at Γ, from force constants by displacements in r²SCAN", "program": "The DFT code, with our own scripts for the modes and their symmetries", "known_error": "In our tests on 8 metals, half of 23 measured Raman lines were met within 2.1%, but three were 13 to 15% off."}, "notes": ["Only a few kinds of bond are examined in naming a mode's motion, so it may also stretch others.", "The lines' areas aren't calculated.", "Scattering by magnons is left out.", "The k-points can move a metal's low modes far: in our tests a denser mesh raised one by half in one metal, and made a large imaginary one real in another.", "The remaining notes are on the crystal's structure and ground state.", "r²SCAN can choose the wrong magnetic order in a metal."], "caution": "Some of these results are doubtful; see the notes after them.", "structure": {"origin_choice": 2, "cell": {"a": 3.897, "c": 6.926}, "sites": [["Gd", "2c", 0.25, 0.25, 0.3276], ["Co", "2a", 0.75, 0.25, 0], ["Si", "2c", 0.25, 0.25, 0.8231]], "relaxed_in": "r²SCAN", "starting_structure": "a calculated one from the Materials Project"}, "values": {"lines_allowed_by_symmetry": 6, "strongest_line_cm-1": null, "strongest_line_percent_of_area": null, "strongest_line_efficiency_1e-9_per_cm_per_sr": null, "total_efficiency_1e-9_per_cm_per_sr": null, "lines": [{"frequency_cm-1": 102, "symmetry": "Eg", "kinetic_energy_and_motion": "Gd 98%"}, {"frequency_cm-1": 107, "symmetry": "A1g", "kinetic_energy_and_motion": "Gd 100%"}, {"frequency_cm-1": 224, "symmetry": "B1g", "kinetic_energy_and_motion": "Co 100%"}, {"frequency_cm-1": 237, "symmetry": "Eg", "kinetic_energy_and_motion": "Co 76%, Si 23%"}, {"frequency_cm-1": 328, "symmetry": "A1g", "kinetic_energy_and_motion": "Si 100%; stretches Co–Si"}, {"frequency_cm-1": 370, "symmetry": "Eg", "kinetic_energy_and_motion": "Si 75%, Co 24%; stretches Co–Si"}], "optical_modes_by_where_symmetry_allows_them": {"Raman": "2A1g + B1g + 3Eg", "infrared": "2A2u + 2Eu"}}, "ground_state": {"method": "r²SCAN", "program": "dft", "energy_above_hull_meV_per_atom": 0, "magnetic_order": "antiferromagnetic"}, "notes_on_the_results": {"notes": ["In r²SCAN the crystal has no gap, so any laser would be in resonance.", "A separate calculation of its harmonic spectrum, by frozen waves, found no imaginary mode at its own wavevectors."]}, "run_times": {"this_property": ["r²SCAN finite-difference Γ-point phonons with their ground state (12 atoms, 486 k-points, spin-polarised): 32 min on 16 vCPUs (Intel Xeon)."]}}